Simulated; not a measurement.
{"material": "monolayer ZrS₂ on As(0001)", "family": "contacts to monolayer semiconductors", "design": {"channel": "ZrS2", "contact": "As", "face": null}, "system": "monolayer ZrS₂ on As(0001)", "channel": "ZrS₂", "contact": "As", "contact_structure": "arsenic type", "contact_face": "(0001)", "method": "One unstrained sheet on a slab of the contact, relaxed in r²SCAN+rVV10 by our DFT code, with 0.1 eV of Gaussian smearing, from a structure that the learned potential PET-MAD had chosen and relaxed. The free sheet's HSE06 band edges, with spin–orbit shifts from r²SCAN in VASP, are placed by the electrostatic potential at the sheet's innermost atoms. The values are the cells' weighted mean.", "check_against_measurements": {"summary": "Against published spectra of 18 monolayers on clean conductors (such as those of Bruix et al.), hole barriers were 0.20 eV off (root mean square, and 0.64 at worst), and the change from one channel to another 0.13 eV off, while three monolayer transistors' electron barriers (Xing et al. and Liu et al.) were 0.16 to 0.63 eV under the calculated ones. The change from one contact to another is much less sure: in those spectra it was 0.23 eV off, no better than predicting no change (0.20), and in devices, mostly of thicker flakes that were calculated as one sheet, it was 0.34 eV off against 0.42, a gain that rests on one laboratory's series, with only 5 of 14 large calculated changes measured at half their size or more. One more measured contact gave no result, as its relaxation didn't settle. A later comparison, with one spectrum each of MoSSe, WSSe, PtTe₂, phosphorene, arsenene and PbI₂ (such as that of Sakano et al.), was worse: their hole barriers were 0.38 eV off (0.73 for phosphorene), and a change of channel 0.41 eV, against 0.73 for predicting none. Beyond those, only the dichalcogenides of Mo and W, PtSe₂, InSe and GaSe were compared. The other properties, the metallic compounds and most of the other contacts weren't.", "properties": {"electron barrier": {"bar": "missed, with an error of 0.23 eV in a change of contact in spectra, against 0.20 for predicting no change, though it met the bar in devices and, over all the spectra, for a change of channel", "least_change_taken_as_resolved": "0.45 eV"}, "hole barrier": {"bar": "missed, with an error of 0.23 eV in a change of contact in spectra, against 0.20 for predicting no change, though it met the bar in devices and, over all the spectra, for a change of channel", "least_change_taken_as_resolved": "0.45 eV"}}, "failed": {"a barrier's change between two contacts, against spectra": "an error in a change of 0.23 eV, against a bar of 0.40 and 0.20 for predicting no change, though it beat that against devices"}}, "limits": "This is an ideal, clean and static contact to an undoped sheet, unlike a metal that is evaporated straight onto one. The free sheet's edges are moved rigidly, which leaves out the contact's screening of the gap and the mixing of their states. Barriers read from transistors can be far lower. Only pure Fe, Co and Ni have spin, and no charge density wave is looked for, though a contact's free top layer can relax into one. The sheet can shift one thin slab's work function by up to about 0.3 eV.", "definitions": "The electron barrier is the sheet's conduction edge less the Fermi level, and the hole barrier the Fermi level less its valence edge. The spacing is between the two facing planes of atoms. The work of separation parts the two without letting either relax.", "free_sheet": {"structure": "1T", "lattice_A": [3.678, 3.678], "ionisation_energy_eV": 7.059, "electron_affinity_eV": 5.073}, "values": {"electron_barrier_eV": 0.277, "hole_barrier_eV": 1.709, "work_function_of_slab_underside_eV": 4.292, "vacuum_level_change_on_adding_sheet_eV": 1.0, "rigid_work_of_separation_J_per_m2": 0.387, "spacing_between_outer_planes_A": 2.801}, "cells": [{"contact_thickness": "6 planes", "contact_strains": [-0.0215, -0.0215], "area_A2": 11.72, "weight": 0.5, "values": {"electron_barrier_eV": 0.281, "hole_barrier_eV": 1.706, "work_function_of_slab_underside_eV": 4.295, "vacuum_level_change_on_adding_sheet_eV": 1.001, "rigid_work_of_separation_J_per_m2": 0.381, "spacing_between_outer_planes_A": 2.804}, "largest_force_eV_per_A": 0.012, "structure_from_learned_potential": {"cell_A": [[3.678, 0.0, 0.0], [-1.839, 3.185, 0.0], [0.0, 0.0, 30.015]], "symbols": ["Zr", "S", "S", "As", "As", "As", "As", "As", "As"], "positions_A": [[1.828, 1.044, 21.588], [1.828, 3.171, 23.015], [3.668, 2.107, 20.13], [-0.006, -0.009, 17.214], [1.833, 1.052, 15.886], [0.0, 2.124, 12.88], [-1.839, 3.185, 11.548], [1.839, 1.062, 8.337], [0.0, 2.124, 7.0]]}, "structure_after_dft": {"cell_A": [[3.678, 0.0, 0.0], [-1.839, 3.185, 0.0], [0.0, 0.0, 30.015]], "symbols": ["Zr", "S", "S", "As", "As", "As", "As", "As", "As"], "positions_A": [[1.837, 1.059, 21.13], [1.837, 3.182, 22.565], [3.676, 2.121, 19.659], [-0.0, -0.001, 16.855], [1.839, 1.061, 15.537], [0.0, 2.124, 13.066], [-1.839, 3.185, 11.759], [1.839, 1.062, 9.178], [0.0, 2.124, 7.853]]}}, {"contact_thickness": "8 planes", "contact_strains": [-0.0215, -0.0215], "area_A2": 11.72, "weight": 0.5, "values": {"electron_barrier_eV": 0.274, "hole_barrier_eV": 1.712, "work_function_of_slab_underside_eV": 4.288, "vacuum_level_change_on_adding_sheet_eV": 0.998, "rigid_work_of_separation_J_per_m2": 0.393, "spacing_between_outer_planes_A": 2.799}, "largest_force_eV_per_A": 0.005, "structure_from_learned_potential": {"cell_A": [[3.678, 0.0, 0.0], [-1.839, 3.185, 0.0], [0.0, 0.0, 34.379]], "symbols": ["Zr", "S", "S", "As", "As", "As", "As", "As", "As", "As", "As"], "positions_A": [[1.83, 1.075, 25.952], [1.828, 3.201, 27.379], [3.666, 2.138, 24.495], [-0.008, 0.025, 21.58], [1.831, 1.086, 20.252], [0.0, 2.124, 17.242], [-1.839, 3.185, 15.91], [1.839, 1.062, 12.888], [0.0, 2.124, 11.557], [-1.839, 3.185, 8.337], [1.839, 1.062, 7.0]]}, "structure_after_dft": {"cell_A": [[3.678, 0.0, 0.0], [-1.839, 3.185, 0.0], [0.0, 0.0, 34.379]], "symbols": ["Zr", "S", "S", "As", "As", "As", "As", "As", "As", "As", "As"], "positions_A": [[1.84, 1.063, 25.267], [1.84, 3.186, 26.7], [3.679, 2.125, 23.796], [0.0, 0.0, 20.997], [1.839, 1.062, 19.679], [0.0, 2.124, 17.191], [-1.839, 3.185, 15.886], [1.839, 1.062, 13.363], [0.0, 2.124, 12.056], [-1.839, 3.185, 9.497], [1.839, 1.062, 8.173]]}}], "notes_on_the_results": {"notes": ["in the slab's own method the sheet's conduction edge lies at +0.08 eV from the Fermi level, so with 0.1 eV of smearing electrons enter that band and hold the Fermi level there; the electron barrier uses HSE06's edge with its spin–orbit shift, which lies at +0.19 eV from that one"]}, "run_times": ["starting structure from the learned potential PET-MAD, 2 runs (9 to 11 atoms): 12 to 13 s each on 16 vCPUs (Intel Xeon).", "r²SCAN+rVV10 relaxation in our DFT code, 2 runs (9 to 11 atoms): 36 to 54 s each on 16 vCPUs (AMD EPYC).", "r²SCAN+rVV10 single point in our DFT code, 2 runs (9 to 11 atoms): 14 to 28 s each on 16 vCPUs (AMD EPYC).", "r²SCAN+rVV10 single points on the whole and its two parts in our DFT code, 2 runs (9 to 11 atoms): 17 to 31 s each on 16 vCPUs (AMD EPYC)."]}